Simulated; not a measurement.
{"formula": "Ca10(AsO4)6Se", "space_group": "P-3", "property": "electric field gradients and quadrupole couplings", "method": {"name": "r²SCAN", "program": "dft", "known_error": "In our tests on 74 crystals, 83 quadrupole couplings of various elements lay typically 10% from the measured ones, and within 25% four times in five, though small ones can be far off."}, "notes": ["The gradients are for atoms at rest. Vzz is the tensor's principal value of largest size. A coupling is the size of eQVzz/h, for the isotope's tabulated quadrupole moment Q (Stone, IAEA, INDC(NDS)-0833, 2021). A site's number counts its element's sites in the structure's order.", "The remaining notes are on the crystal's structure and ground state.", "The gap in r²SCAN is typically 20 to 30% too narrow, by our tests."], "structure": {"cell": {"a": 9.757, "c": 6.983}, "sites": [["Ca", "2d", "1/3", "2/3", 0.0012], ["Ca", "2d", "1/3", "2/3", 0.4845], ["Ca", "6g", 0.019, 0.2628, 0.2588], ["As", "6g", 0.025, 0.3995, 0.7513], ["O", "6g", 0.0712, 0.2932, 0.5997], ["O", "6g", 0.1005, 0.402, 0.9683], ["O", "6g", 0.1158, 0.5932, 0.6871], ["O", "6g", 0.1742, 0.688, 0.252], ["Se", "1a", 0, 0, 0]], "relaxed_in": "r²SCAN", "starting_structure": "a guess, made by putting other elements into another crystal's structure, and relaxing or resizing it with learned potentials"}, "values": {"sites": {"Ca1": {"Vzz_1e21_V_per_m2": 1.92, "asymmetry": 0.0, "isotope": "43Ca", "quadrupole_coupling_size_MHz": 1.89, "highest_NQR_line_MHz": 0.405}, "Ca2": {"Vzz_1e21_V_per_m2": -2.44, "asymmetry": 0.0, "isotope": "43Ca", "quadrupole_coupling_size_MHz": 2.4, "highest_NQR_line_MHz": 0.515}, "Ca3": {"Vzz_1e21_V_per_m2": -3.64, "asymmetry": 0.31, "isotope": "43Ca", "quadrupole_coupling_size_MHz": 3.59, "highest_NQR_line_MHz": 0.762}, "As": {"Vzz_1e21_V_per_m2": -2.59, "asymmetry": 0.24, "Vzz_axis": "at 31° to its shortest bond (to O)", "isotope": "75As", "quadrupole_coupling_size_MHz": 19.5, "highest_NQR_line_MHz": 9.83}, "O1": {"Vzz_1e21_V_per_m2": 11.9, "asymmetry": 0.2, "isotope": "17O", "quadrupole_coupling_size_MHz": 7.4, "highest_NQR_line_MHz": 2.2}, "O2": {"Vzz_1e21_V_per_m2": 11.9, "asymmetry": 0.11, "isotope": "17O", "quadrupole_coupling_size_MHz": 7.37, "highest_NQR_line_MHz": 2.21}, "O3": {"Vzz_1e21_V_per_m2": 11.7, "asymmetry": 0.15, "isotope": "17O", "quadrupole_coupling_size_MHz": 7.21, "highest_NQR_line_MHz": 2.15}, "O4": {"Vzz_1e21_V_per_m2": 12.2, "asymmetry": 0.14, "isotope": "17O", "quadrupole_coupling_size_MHz": 7.57, "highest_NQR_line_MHz": 2.26}, "Se": {"Vzz_1e21_V_per_m2": 6.82, "asymmetry": 0.0}}}, "ground_state": {"method": "r²SCAN", "program": "dft", "energy_above_hull_meV_per_atom": 0, "magnetic_order": "none"}, "notes_on_the_results": {"notes": ["By Löwdin's projections, As's p orbital along the axis of Vzz holds 0.67 electrons, and the two across it 0.68 each on average. These counts move charge from anions to cations, so they compare only between sites with like neighbours, and to about 0.03 electron. In our tests an imbalance of under 0.2 electron followed the gradient poorly."]}, "run_times": {"this_property": ["r²SCAN single point with electric field gradients (41 atoms, 72 k-points): 11 s on 16 vCPUs (AMD EPYC).", "r²SCAN single point (41 atoms, 72 k-points): 23 s on 16 vCPUs (AMD EPYC).", "Together these used 9.1 vCPU-minutes."]}}